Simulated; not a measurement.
{"formula": "Eu5Ta4O15", "space_group": "P-3m1", "property": "band gap", "method": {"name": "HSE06, without phonons or spin–orbit coupling", "program": "our DFT code", "known_error": "In our tests on three rock-salt chalcogenides of divalent europium, HSE06's gap was 1 to 1.5 eV narrower than the measured one, and we have no test on its other compounds."}, "notes": ["The least direct gap is taken within one spin.", "With divalent europium this gap depends on the code: VASP's is usually about 0.3 eV narrower than our DFT code's.", "HSE06 with spin–orbit coupling isn't set up here for magnets.", "Spin–orbit coupling, which is left out, may change this gap.", "The remaining notes are on the crystal's structure and ground state.", "A real form can lie above another if it is made at high pressure or temperature. DFT can also misrank two forms, as r²SCAN puts rutile above anatase, and hcp Co above bcc.", "r²SCAN can make the volume of a compound of divalent Eu 5% too small.", "r²SCAN can choose the wrong magnetic order in a metal."], "caution": "The crystal's structure or ground state is in some doubt; see the notes after the results.", "structure": {"cell": {"a": 5.638, "c": 11.475}, "sites": [["Eu", "1a", 0, 0, 0], ["Eu", "2d", "1/3", "2/3", 0.2255], ["Eu", "2d", "1/3", "2/3", 0.5587], ["Ta", "2c", 0, 0, 0.3174], ["Ta", "2d", "1/3", "2/3", 0.896], ["O", "3e", 0.5, 0, 0], ["O", "6i", 0.164, 0.836, 0.8055], ["O", "6i", 0.1701, 0.8299, 0.3928]], "relaxed_in": "r²SCAN", "starting_structure": "a calculated one from the Materials Project"}, "values": {"band_gap_eV": 1.22, "gap_type": "indirect, but nearly direct", "valence_top_at": "L", "conduction_bottom_at": "Γ", "least_direct_gap_eV": 1.23, "least_direct_gap_at": "Γ", "band_gap_with_spin_orbit_eV": null}, "ground_state": {"method": "r²SCAN", "program": "our DFT code", "energy_above_hull_meV_per_atom": 25, "band_gap_eV": 0.0, "band_gap_with_spin_orbit_eV": 0.0, "magnetic_order": "ferrimagnetic", "kind_of_order_is_decided_in_this_method": false}, "notes_on_the_results": {"notes": ["Both edges belong to the majority spin.", "The structure was relaxed as a metal's, since r²SCAN leaves it no gap.", "The remaining notes are on the crystal's structure and ground state.", "The crystal lies 25 meV per atom above another structure of this formula, one built by analogy with a form of Sr₅Ta₄O₁₅, in space group P-3c1.", "The magnetic order is undecided, since the lowest states are too close to rank with confidence.", "r²SCAN puts europium's filled 4f states too high, which often closes a gap, and then makes its magnetic order unreliable. In that functional the crystal's electrons nearly fill whole bands, so the real one may well be a semiconductor.", "Spin–orbit coupling takes the ground state's density of states at the Fermi level from 0.23 to 0.00 per eV per atom."]}, "run_times": {"this_property": ["Our DFT code, HSE06 single point with band energies (24 atoms, 75 k-points, bands at 8 k-points, spin-polarised): 2.3 min on 16 vCPUs (AMD EPYC)."]}}